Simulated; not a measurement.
{"formula": "AgZrO(AsO4)", "space_group": "C2/c", "property": "surface energy and band edges", "of": {"face": "(1 0 0)", "termination": "O, with O at 0.63 Å and AgZrOAs at 1.20 Å beneath it as cut"}, "method": {"name": "r²SCAN on a slab, with HSE06 for the band edges that are marked so", "program": "dft", "known_error": "In our tests on ten faces, ionisation energies were on average 0.4 eV off in HSE06 and 0.8 in r²SCAN, and up to 1.1 and 1.7 too low (MgO), and seven faces' affinities 0.3 and 0.4 eV off on average, and up to 0.9 and 1.2; the surface energy is untested."}, "notes": ["The band edges are the crystal's own, and leave out the face's states in the gap.", "The cut breaks 5.8 Zr–O (2.13 Å) bonds per nm², besides 5.8 Ag–O (2.72 Å) contacts, for the two new faces together.", "The slab is bare and stoichiometric. A learned potential (PET-OMat) chose its cut and starting positions, from which r²SCAN relaxed it, with its middle held. A reconstruction may have been missed.", "The remaining notes are on the crystal's structure and ground state.", "r²SCAN puts Cu's and Ag's filled d levels too high, so such a compound's gap is typically 0.8 to 1.5 eV too narrow, and can close."], "values": {"surface_energy_J_per_m2": 0.63, "ionisation_energy_eV": 6.53, "electron_affinity_eV": 3.92, "ionisation_energy_hse06_eV": 7.39, "electron_affinity_hse06_eV": 3.54, "gap_at_face_eV": 2.37, "filled_surface_states_above_valence_top_eV": 0.25, "tensile_surface_stress_averaged_over_directions_N_per_m": 1.7, "outer_atoms_move_out_from_slab_middle_A": {"O": 0.05}}, "structure": {"cell": {"a": 7.191, "b": 9.022, "c": 7.657, "beta": 115.51}, "sites": [["Ag", "4e", 0, 0.3226, 0.25], ["Zr", "4a", 0, 0, 0], ["As", "4e", 0, 0.6751, 0.25], ["O", "4e", 0, 0.0717, 0.25], ["O", "8f", 0.0878, 0.2182, 0.6205], ["O", "8f", 0.1844, 0.4393, 0.9018]], "relaxed_in": "r²SCAN", "starting_structure": "a calculated one from the Alexandria database", "slab": {"atoms": 96, "thickness_A": 19.5, "surface_cell": {"a": 7.66, "b": 9.02, "gamma": 90.0}}}, "ground_state": {"method": "r²SCAN", "program": "dft", "energy_above_hull_meV_per_atom": 27, "magnetic_order": "none"}, "run_times": {"this_property": ["The learned potential PET-OMat, first guess at the structure, which DFT may not use (16 atoms): 7 s on 4 vCPUs (Intel Xeon).", "The learned potential PET-OMat, screening and relaxations of candidate slabs, 3 runs (at most 128 atoms): from 4.2 min (1 face) to 20 min (13 faces) on 16 vCPUs (AMD EPYC), summing to 29 min.", "r²SCAN relaxation in a fixed cell, 6 runs (cell with vacuum): from 14 s (32 atoms, 9 k-points, 7 steps) to 2.2 min (64 atoms, 6 k-points, 7 steps) on 16 vCPUs, summing to 6.1 min.", "r²SCAN single point, 9 runs (cell with vacuum): from 8 s (48 atoms, 6 k-points) to 1.9 min (96 atoms, 9 k-points) on 16 vCPUs, summing to 4.1 min.", "r²SCAN single point, 4 runs: from 13 s (16 atoms, 60 k-points) to 30 s (32 atoms, 6 k-points, cell with vacuum) on 4 vCPUs (Intel Xeon), summing to 72 s.", "r²SCAN single point with band energies, 3 runs (cell with vacuum): from 26 s (48 atoms, 12 k-points, bands at 29 k-points) to 3.4 min (64 atoms, 12 k-points, bands at 29 k-points) on 16 vCPUs, summing to 4.6 min.", "r²SCAN single point with band energies, 2 runs (16 atoms, 45 k-points, bands at 1 k-point): 9 to 10 s each on 4 vCPUs (Intel Xeon).", "HSE06 single point, 4 runs: from 9 s (16 atoms, 45 k-points) to 4.4 min (48 atoms, 6 k-points, cell with vacuum) on 16 vCPUs, summing to 6.7 min.", "Together these used 14 vCPU-hours.", "These runs were for 3 cuts of its faces together."]}}